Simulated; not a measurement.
{"formula": "UFe4P12", "space_group": "Im-3", "property": "lattice thermal conductivity", "of": {"temperature_K": 300}, "method": {"name": "harmonic phonons by finite displacements in r²SCAN", "program": "The DFT code for the forces and phonopy 4.13 for the interpolation, with our own scripts for the force constants and sums"}, "notes": ["Its magnetic state has less symmetry than its space group, as has any distortion that comes with it, which can split modes, and where it makes two kinds of one named point, the softer is listed.", "The vibrations are calculated without spin–orbit coupling, which can shift them with such heavy atoms.", "The remaining notes are on the crystal's structure and ground state.", "A partly filled 5f shell has several states in r²SCAN, and a calculation can end in one that is up to 0.1 eV per atom above the lowest, with another gap and another ranking of the magnetic orders.", "The ground state's moments on uranium are the spins alone, without the orbital moments that spin–orbit coupling brings. The real moments on uranium, and their order, may be quite different, or they may vanish.", "r²SCAN can choose the wrong magnetic order, or give one to a crystal that really has none."], "caution": "Some of these results are doubtful; see the notes after them.", "structure": {"cell": {"a": 7.746}, "sites": [["U", "2a", 0, 0, 0], ["Fe", "8c", 0.25, 0.25, 0.25], ["P", "24g", 0, 0.1511, 0.35]], "relaxed_in": "r²SCAN", "starting_structure": "a calculated one from the Materials Project"}, "values": {"conductivity_W_per_m_K": null}, "ground_state": {"method": "r²SCAN", "program": "dft", "energy_above_hull_meV_per_atom": 0, "magnetic_order": "ferromagnetic", "kind_of_order_is_decided_in_this_method": false}, "notes_on_the_results": {"notes": ["No conductivity was calculated, since the Boltzmann equation needs every phonon to be real.", "Harmonic force constants are symmetric, but those from this crystal's frozen waves depart from that by up to 1.4 eV/Å², where under 0.01 is usual. So the waves' forces are unsound, perhaps because the electrons didn't keep one state as the atoms moved, and they don't show whether the crystal would distort. None of the spectrum's numbers counts as a value.", "There are imaginary modes at 1 of the 5 wavevectors that were calculated. The lowest calculated mode is 248i cm⁻¹ at N. It has 92% of its kinetic energy on P, and moves the atoms mostly across the wavevector. P moves furthest.", "In a magnet with a gap, an imaginary mode of over half the spectrum's highest frequency may mean that the electrons' calculated state is itself unstable, or nearly so, to another order of charges or orbitals. Its size may then be far off, and it needn't show that the real crystal distorts.", "The remaining notes are on the crystal's structure and ground state.", "In r²SCAN, a gap as narrow as this crystal's is often half the real one, or less."], "on_the_method": {"known_error": "This calculation's forces are unsound, so the errors that the method had in our tests don't apply to it."}}, "run_times": {"this_property": ["r²SCAN single point, 58 runs (spin-polarised): from 31 s (17 atoms, 6×6×6 k-mesh) to 15 min (34 atoms, 108 k-points) on 16 vCPUs (AMD EPYC), summing to 8.1 h.", "r²SCAN single point, 15 runs (34 atoms, 108 k-points, spin-polarised): 6.8 to 16 min each on 32 vCPUs (AMD EPYC), summing to 2.9 h.", "r²SCAN single point, with its SCF unconverged, 11 runs (34 atoms, 108 k-points, spin-polarised): 12 to 15 min each on 16 vCPUs (AMD EPYC), summing to 2.5 h.", "PBEsol+U single point, 4 runs (34 atoms, spin-polarised): from 28 s (30 k-points) to 98 s (128 k-points) on 16 vCPUs (AMD EPYC), summing to 3.4 min.", "PBEsol+U single point (17 atoms, 192 k-points, spin-polarised): 59 s on 4 vCPUs (AMD EPYC).", "PBEsol+U search for the lowest filling of the orbitals (34 atoms, 9 k-points, spin-polarised, light settings): 3.5 min on 4 vCPUs (AMD EPYC).", "PBEsol+U relaxation (34 atoms, 48 k-points, spin-polarised, 6 steps): 3.0 min on 16 vCPUs (AMD EPYC).", "PBEsol+U single point with band energies, 3 runs (17 atoms, 192 k-points, spin-polarised): from 14 s (bands at 47 k-points) to 26 s (bands at 109 k-points) on 16 vCPUs (AMD EPYC), summing to 58 s.", "PBEsol+U DFPT permittivity and Born charges with their ground state (17 atoms, 192 k-points, 896-point k-mesh for the field's response in a reduced basis, spin-polarised): 8.6 min on 32 vCPUs (AMD EPYC).", "phonopy, phonon spectrum and thermal properties from given force constants (17 atoms): 4 s on 4 vCPUs (AMD EPYC).", "phonopy, phonon density of states from given force constants (17 atoms): 3 s on 4 vCPUs (AMD EPYC).", "Together these used 268 vCPU-hours."]}}